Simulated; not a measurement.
{"title": "H• breaking the last Si–Ge back bond of (*Ge)SiHF₂, from the Si side, on Ge(111), with one H on each top Ge atom", "sort": "a radical's attack on the last back bond", "process": "chemical etching, by neutral molecules or atoms in a vacuum, with no ions, light or solvent", "equation": "(*Ge)SiHF₂ + H(g) → *Ge• + SiH₂F₂(g)", "notation": "A star marks an atom that is bound to the rest of the solid, a dot a dangling bond, and (g) one molecule or atom in the gas.", "surface": "Ge(111), with one H on each top Ge atom. In place of one H, a further Si atom with H, F and F was bound to the surface.", "molecules": ["H, hydrogen atom"], "series": [{"series": "A radical breaks one of a surface atom's bonds (the etchant: H; the surface: Ge(111), with one H on each top Ge atom; the site: 1; the bond: to *Ge (a back bond); the atom's bonds to the solid: 1; the atom that the radical attacks: the reacting one; the added atom: Si)", "what_changes": "the atom's end groups", "here": "HF₂"}], "method": {"slab": "The slab was cut from the bulk crystal, with 3 bilayers and an H-capped back. The lowest bilayer and its H are held. For this record DFT relaxed all but the 27 held atoms of the slab's 75 (Ge₅₄SiH₁₈F₂), in a periodic cell of 12.00 by 12.00 Å at 120° (1.25 nm²) that is 27.5 Å high. The cell's sides and the held atoms' places were set beforehand, with our DFT code, another plane-wave PAW code.", "dft": "Plane-wave PAW DFT in VASP 6.6.1, with a cutoff of 500 eV, a 2×2 mesh of k-points shifted from Γ by 0.5 and 0.5 of a step, Gaussian smearing of 0.01 eV and a dipole correction. Each gas is one molecule in a box, at the same cutoff. The PAW datasets are VASP's F_GW_new, Ge_GW, Ge_d, H_GW and Si, whose projectors are applied in real space on slabs. Of an element's two, the one with the d shell as valence is for its atoms in the bonds that the search named, those that leave, those bound to N, O or F before the step, and a gas's. Structures were converged on r²SCAN+rVV10's own forces, to 0.045 eV/Å unless a doubt says otherwise, by our optimiser, in which a learned potential only chooses the next point. Each energy is then a single point from a fresh start, with its total moment held at a whole number. Where a closed shell on a slab had orbitals that polarise easily, or a narrow gap, a start with opposed moments was tried too, and a triplet if that won, if the gap was narrow or, in r²SCAN+rVV10, if one atom had filled and empty levels close together. A molecule with a small gap was tried at other total moments. Other methods began from r²SCAN+rVV10's moments, and on a slab kept an open shell's total. The lowest state is given, and that search can miss a lower one. The values in HSE06-D3(BJ), rev-vdW-DF2 and RPBE are such single points on r²SCAN+rVV10's structures, and not those methods' own minima or saddles. RPBE has no dispersion term, so can put a state that dispersion binds, as it does a large adsorbed molecule, far too high. Short launches in RPBE start each run, seed its spins, and print the charges of r²SCAN+rVV10's orbitals, which they then hold still. Their energies and forces, of which VASP can warn, aren't used. HSE06's exact exchange is on VASP's coarser grid (PRECFOCK = Fast), which by an estimate puts about 1% of such cases off by 0.02 to 0.05 eV, or over 10% of a small value.", "search": "Paths were searched with the potential PET-MAD (PET-MAD-S 1.6, learned from r²SCAN without spin), with D3(BJ) added. From 1 choice of reacting atoms it relaxed 80 poses with the bonds half made, tried to climb from 3 of them to saddles, and drove the bonds from 10 other starts, and found 10 paths, repeats included. The lowest paths, if any, were then tried in DFT. A lower path, or another reaction altogether, may exist. Any barrier between the gas and the path's start wasn't searched for in DFT. Beside those counts, a second search from 24 new starts, with another learned potential, offered DFT one further path. Paths that begin after some other reaction were refused. The lowest product was also sought by a second search, from new starts. The searches for paths gave DFT none of this step. In a further try DFT led the etchant to the bond along 5 open lines, which PET-MAD had helped to choose. On a line, one of the etchant's atoms was held near points 0.2 Å apart while the rest relaxed roughly, and was then let go. Saddles were sought freely from the humps of any line that ended as asked. Of 5 starts, 3 gave the step's new bonds with no other change, and 2 took the etchant to another atom or bond. The path that is given came from that try.", "clusters": "A value “on a cluster” is the slab's in HSE06-D3(BJ), plus the named method's less HSE06-D3(BJ)'s on H11F2Ge4Si, which is cut from each structure around the reacting atoms, with H on its 9 cut bonds. A gas is its own cluster. Those runs are PySCF's, all-electron and scalar-relativistic (X2C), with density fitting and no counterpoise correction. The functionals are in x2c-TZVPPall with added diffuse functions, and the VV10 and rVV10 terms are evaluated on densities that were converged without them. Whatever the cluster leaves out, such as most of a molecule's binding by dispersion, stays the hybrid's. As a test of the cut, the change from r²SCAN+rVV10 to HSE06-D3(BJ) in the reaction energy differs by 0.06 eV between cluster and slab, or 5% of that value. In six steps of deposition, ωB97M-V's values on a cluster lay a mean 0.07 eV (6%) from its values on the whole slab in our DFT code, mostly binding more, and 0.19 eV (25%) for one adsorption.", "zero_point_terms": "They are harmonic, from the vibrations of 9 atoms at and around the reacting bonds, with all the others held. DFT's are from central differences of 0.03 Å, which soften the turning of an X–H, so that a free H₂'s or HF's reads up to about 200i cm⁻¹. "}, "known_errors": ["For five abstractions of H from silanes and germane by H or Br atoms in the gas, whose measured activation energies are 0.03 to 0.22 eV, r²SCAN+rVV10 and HSE06-D3(BJ) gave no barrier, and CCSD(T) on r²SCAN+rVV10's paths was 67% too low, so all missed our mark. The highest step of one atom's removal didn't predict the measured activation energies of eight whole etches of Si and SiO₂, and missed our mark. Three of those, all by halogens or their atoms, had a stage for which no path to a stable product was found, and the other five were off by 0.8 eV on average (about 80%). These checks, and any counts of repeated searches, are from calculations in our DFT code, another code. The quickest 26 of 28 steps that were searched afresh in both codes had the same sort of outcome, though in one a search found only a part of the path. Their r²SCAN+rVV10 barriers and other energies differed by a mean 0.018 eV (under 2%), and by at most 0.05 eV but for two reaction energies (0.13 and 0.28 eV), whose searches probably found different products. The other 2 weren't compared.", "In a random 44 steps with a whole barrier, a harder search from another seed moved that by a mean 0.04 eV (3%), and lowered no highest saddle by over 0.05 eV, but in two it found only a barrier 0.3 or 0.5 eV (5 or 48%) higher. Of eight with a partial or stray path, it lowered one by 1.05 eV (75% of those barriers' mean). Of 11 with no barrier, it gave a saddle in one. ", "Energies are electronic ones, extrapolated to no smearing, with no zero-point, thermal or entropy terms and no spin–orbit coupling. They hold for this slab and coverage, and the slab's size wasn't varied for this case."], "doubts": ["Semilocal DFT spreads an unpaired electron too widely, which usually lowers a radical's barriers, and can remove them."], "reacting_bonds": {"mechanism_searched": "The radical binds to the reacting Si atom, and the bond parts. An attack on the bond's other atom is another step.", "site_and_mechanism": "directly", "bonds_to_form": ["Si72–H76"], "bonds_to_break": ["Si72–Ge46"]}, "outcome": "No barrier was found along this path. DFT followed it to the reacted state. It starts 0.07 eV below the reactants apart, with the gas's nearest atom 2.6 Å from one of the surface's. The etchant was led in along one line, and was let go 1.7 Å from the atom at which it was aimed. From any point to a later one the energy rose by no more than 0.01 eV. The step's largest rise is from the path's end to the products apart. A free etchant may well be drawn to another atom first.", "values": [{"quantity": "barrier from the path's start to its end", "definition": "No saddle was found, in r²SCAN+rVV10. The other methods didn't test that.", "eV": {"r²SCAN+rVV10": 0.0}}, {"quantity": "largest rise", "definition": "Each method's own largest rise from one state to a later one, between the reactants and the products, among the states that it calculated. In r²SCAN+rVV10 it's from the path's end to the products apart.", "eV": {"r²SCAN+rVV10": 0.2, "HSE06-D3(BJ)": 0.28, "rev-vdW-DF2": 0.18, "RPBE": 0.0, "ωB97M-V on a cluster": 0.24}, "agreement": "The slab's 3 methods with dispersion span 0.10 eV, or 50% of r²SCAN+rVV10's value.", "zero_point_term_to_add_eV": {"r²SCAN+rVV10": -0.01}}, {"quantity": "reaction energy", "definition": "The energy of the products apart less that of the reactants apart. It's negative where the step releases energy. The surface after was relaxed from this path's end, and may not be in its lowest form.", "eV": {"r²SCAN+rVV10": -1.25, "HSE06-D3(BJ)": -1.07, "rev-vdW-DF2": -1.38, "RPBE": -1.65, "ωB97M-V on a cluster": -1.23}, "agreement": "The slab's 3 methods with dispersion agree on the sign, and span 0.31 eV, or 25% of r²SCAN+rVV10's value. RPBE, without dispersion, has the same sign as r²SCAN+rVV10.", "zero_point_term_to_add_eV": {"r²SCAN+rVV10": 0.2}}, {"quantity": "reaction energy before anything leaves", "definition": "The energy of the path's end less that of the reactants apart.", "eV": {"r²SCAN+rVV10": -1.45, "HSE06-D3(BJ)": -1.35, "rev-vdW-DF2": -1.56, "RPBE": -1.5, "ωB97M-V on a cluster": -1.47}, "agreement": "The slab's 3 methods with dispersion agree on the sign, and span 0.21 eV, or 14% of r²SCAN+rVV10's value. RPBE, without dispersion, has the same sign as r²SCAN+rVV10.", "zero_point_term_to_add_eV": {"r²SCAN+rVV10": 0.21}}, {"quantity": "desorption energy of what leaves", "definition": "The energy of the products apart less that of the path's end. It includes the surface's relaxation afterwards, and no barrier to it was searched for.", "eV": {"r²SCAN+rVV10": 0.2, "HSE06-D3(BJ)": 0.28, "rev-vdW-DF2": 0.18, "RPBE": -0.16, "ωB97M-V on a cluster": 0.24}, "agreement": "The slab's 3 methods with dispersion agree on the sign, and span 0.10 eV, or 50% of r²SCAN+rVV10's value. RPBE, without dispersion, has the opposite sign to r²SCAN+rVV10.", "zero_point_term_to_add_eV": {"r²SCAN+rVV10": -0.01}}], "notes": ["A separate search over sites and conformers found no product of this equation alone that lies more than 0.05 eV below this path's."], "states": {"about": "All of these are r²SCAN+rVV10's, unless a key names another method. An atom's number is its place in the cell, and a bonded neighbour is any atom within about 1.3 times the sum of the covalent radii, which at a saddle can be a mere contact. Energies count from the surface before the step, with any arriving gas far away. Stiff vibrations are the harmonic ones above 1300 cm⁻¹, of the atoms around the reacting bonds alone. An atom's moment is that within its Voronoi cell. A slab's gap and edges are those of the whole thin slab at its k-points, surface states and underside included, so they aren't the material's own. Those points omit Γ, so they can overstate even the slab's gap, and serve only to compare states. Where a molecule has no bound empty level, its LUMO is a state of its box. The dipole is the whole cell's, and is positive where its positive end is on top. Bader's charges are left out where their basins were doubtful, and on a slab with covalent bonds between like atoms, where their signs can mislead. Hirshfeld's are on another scale, and are usually several times smaller. ", "in_order": [{"state": "the surface before the step", "is": "a minimum", "lengths_Å": {"Si72–Ge46": 2.36}, "stiff_vibrations_per_cm": [2226], "bonded_neighbours_Å": {"Ge46": "Si72 2.36, Ge39 2.44, Ge37 2.44, Ge40 2.44", "Si72": "H73 1.48, F75 1.59, F74 1.59, Ge46 2.36"}, "hirshfeld_charges_e": {"Ge46": -0.02, "Si72": 0.41}, "gap_eV": {"r²SCAN+rVV10": 1.48, "HSE06-D3(BJ)": 1.82}, "band_edges_from_the_vacuum_eV": {"r²SCAN+rVV10": {"highest_filled": -4.89, "lowest_empty": -3.41}, "HSE06-D3(BJ)": {"highest_filled": -5.07, "lowest_empty": -3.26}}, "dipole_e_Å": -0.14}, {"state": "the arriving gas", "is": "an atom of H", "bonded_neighbours_Å": {"H76": "none"}, "hirshfeld_charges_e": {"H76": 0.0}, "moments_muB": {"molecule": 1.0, "H76": 1.0}}, {"state": "the path's start", "is": "no minimum, but the outer end of the line along which the etchant was led", "energy_eV": -0.07, "lengths_Å": {"Si72–H76": 3.27, "Si72–Ge46": 2.36}}, {"state": "the path's end", "is": "a minimum", "energy_eV": -1.45, "lengths_Å": {"Si72–H76": 1.47, "Si72–Ge46": 3.76}, "stiff_vibrations_per_cm": [2275, 2287], "bonded_neighbours_Å": {"Ge46": "Ge40 2.43, Ge39 2.44, Ge37 2.44", "Si72": "H76 1.47, H73 1.47, F75 1.59, F74 1.59", "H76": "Si72 1.47"}, "hirshfeld_charges_e": {"Ge46": 0.02, "Si72": 0.49, "H76": -0.08}, "moments_muB": {"cell": 1.0, "Ge46": 0.55}, "gap_eV": {"r²SCAN+rVV10": 0.57, "HSE06-D3(BJ)": 0.92}, "dipole_e_Å": 0.01}, {"state": "the surface after the step", "is": "a minimum", "bonded_neighbours_Å": {"Ge46": "Ge39 2.44, Ge40 2.44, Ge37 2.44"}, "hirshfeld_charges_e": {"Ge46": 0.01}, "moments_muB": {"cell": 1.0, "Ge46": 0.6}, "gap_eV": {"r²SCAN+rVV10": 0.56, "HSE06-D3(BJ)": 0.9}, "band_edges_from_the_vacuum_eV": {"r²SCAN+rVV10": {"highest_filled": -4.7, "lowest_empty": -4.14}, "HSE06-D3(BJ)": {"highest_filled": -4.87, "lowest_empty": -3.97}}, "dipole_e_Å": -0.03}, {"state": "the leaving gas", "is": "a molecule of SiH₂F₂", "lengths_Å": {"Si72–H76": 1.47}, "stiff_vibrations_per_cm": [2277, 2289], "bonded_neighbours_Å": {"Si72": "H76 1.47, H73 1.47, F74 1.58, F75 1.58", "H76": "Si72 1.47"}, "hirshfeld_charges_e": {"Si72": 0.52, "H76": -0.07}, "homo_lumo_gap_eV": {"r²SCAN+rVV10": 8.46, "HSE06-D3(BJ)": 9.06}}]}, "structures": {"about": "Positions in Å of the reacting groups and the atoms that hold them, with the vacuum along +z. The minima and saddles are r²SCAN+rVV10's. The slab is periodic in its plane, so two bonded atoms may be printed a cell apart.", "the path's start": "Ge37 1.98 8.08 14.04; Ge39 4.00 4.60 14.04; Ge40 6.01 8.09 14.05; Ge46 3.99 6.92 14.79; Si72 4.04 6.92 17.15; H73 2.90 6.31 17.85; F74 5.35 6.14 17.63; F75 4.19 8.42 17.68; H76 1.31 8.35 18.26", "the path's end": "Ge37 2.01 8.08 14.07; Ge39 4.01 4.62 14.09; Ge40 6.00 8.08 14.06; Ge46 4.01 6.93 14.86; Si72 3.09 5.94 18.36; H73 2.56 5.45 19.64; F74 4.25 4.96 17.89; F75 3.74 7.37 18.60; H76 2.09 6.04 17.29"}, "run_times": ["relaxations with the learned potential PET-MAD and D3(BJ) (75 atoms): 23 s on 8 vCPUs (Intel Xeon).", "search for the step's paths with the learned potential PET-MAD and D3(BJ), 2 runs (76 atoms): 325 to 509 s each on 16 vCPUs (AMD EPYC, Intel Xeon).", "starts for a second search with the learned potential PET-MAD and D3(BJ), 2 runs (76 atoms): 113 to 186 s each on 8 vCPUs (AMD EPYC).", "searches for saddles and their ends with a learned potential, and not DFT, 2 runs (76 atoms): 51 to 52 s each on one shared H100.", "single points on a second search's paths with the learned potential PET-MAD and D3(BJ), 2 runs (76 atoms): 37 to 42 s each on 4 vCPUs (AMD EPYC, Intel Xeon).", "search for the lowest product with the learned potential PET-MAD and D3(BJ), 2 runs (76 atoms): 73 to 198 s each on 16 vCPUs (AMD EPYC).", "first guesses at the step's saddles with the learned potential PET-MAD and D3(BJ) (76 atoms): 118 s on 16 vCPUs (AMD EPYC).", "relaxations with a learned potential, and not DFT (71 atoms): 5 s on one shared H100.", "checks of the proposed structures with the learned potential PET-MAD and D3(BJ) (76 atoms): 28 s on 8 vCPUs (Intel Xeon).", "search for open lines to the bond with the learned potential PET-MAD and D3(BJ) (76 atoms): 382 s on 16 vCPUs (AMD EPYC).", "single points of a molecule or a capped cluster in HSE06-D3(BJ), ωB97M-V, r²SCAN+rVV10, in a triple-zeta basis, in PySCF, 5 runs (1 to 18 atoms): 7 to 433 s each on 8 vCPUs (Intel Xeon)."]}